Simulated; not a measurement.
{"formula": "MoZn7", "space_group": "Fm-3m", "property": "Seebeck coefficient against doping and temperature", "of": {"carriers": "electrons"}, "method": {"name": "Boltzmann equation at a constant relaxation time, on r²SCAN's bands with spin–orbit coupling", "program": "The DFT code and BoltzTraP2 26.3.1", "known_error": "In our tests on six undoped semimetals at 300 K, it had the wrong sign in four, and missed the measured coefficients by 9 to 177 μV/K. In later tests with the DFT code on ScAs and WSi₂, whose bands overlap by over 1 eV, it had the right signs, and missed their small coefficients by up to 7 μV/K. Our only test on a doped crystal whose bands overlap by over 0.1 eV in r²SCAN was Cu₃SbSe₄, which is really a semiconductor, and there it missed measured coefficients by up to 340 μV/K."}, "notes": ["Each mass is that of one parabolic band with as many electrons and the same conductivity or Seebeck coefficient. Those are of the electrons alone, and count the undoped crystal's own among them.", "While one sign of carrier conducts, the coefficient depends on how the relaxation time changes with energy, and not on its length. The second set of values has scattering in proportion to the density of states, which in doped crystals missed measurements by more, nearly always falling short, and sometimes had the wrong sign. Among undoped semimetals it had the measured sign in CoSi, NbP, NbAs, TaAs and ScAs, but on r²SCAN's bands not in Fe₂VAl.", "Doping only moves the Fermi level in the static crystal's bands, which is crude at 10²¹ per cm³. Phonon drag and polarons are left out, and whether the crystal can be so doped or so heated isn't calculated."], "caution": "Some of these results are doubtful; see the notes after them.", "values": {"net_doping_per_cm3": [1e+18, 1e+19, 1e+20, 1e+21], "seebeck_coefficient_microvolt_per_K": {"300 K": [2, 2, 2, 2], "600 K": [4, 4, 4, 4], "900 K": [4, 4, 4, 4]}, "seebeck_coefficient_with_scattering_by_density_of_states_microvolt_per_K": {"300 K": [9, 9, 9, 10], "600 K": [16, 16, 16, 14], "900 K": [15, 15, 15, 9]}, "conductivity_over_relaxation_time_1e18_per_ohm_m_s": {"300 K": [390, 390, 390, 380], "600 K": [390, 390, 390, 390], "900 K": [390, 390, 390, 390]}, "undoped_seebeck_coefficient_microvolt_per_K": {"300 K": 2, "600 K": 4, "900 K": 4}, "undoped_seebeck_coefficient_with_scattering_by_density_of_states_microvolt_per_K": {"300 K": 9, "600 K": 16, "900 K": 15}, "undoped_conductivity_over_relaxation_time_1e18_per_ohm_m_s": {"300 K": 390, "600 K": 390, "900 K": 390}, "undoped_carriers_of_each_sign_per_cm3": {"300 K": 3.9e+21, "600 K": 3.8e+21, "900 K": 3.9e+21}, "fermi_level_above_the_conduction_band_bottom_eV": {"300 K": [0.83, 0.83, 0.84, 0.88], "600 K": [0.83, 0.83, 0.84, 0.88], "900 K": [0.83, 0.83, 0.83, 0.88]}, "conductivity_mass_in_electron_masses": {"300 K": [0.43, 0.43, 0.43, 0.44], "600 K": [0.43, 0.43, 0.43, 0.44], "900 K": [0.44, 0.44, 0.44, 0.45]}, "seebeck_mass_in_electron_masses": {"300 K": [0.95, 0.95, 0.95, 0.94], "600 K": [0.96, 0.96, 0.95, 0.94], "900 K": [0.97, 0.97, 0.97, 0.96]}, "overlap_of_these_bands_eV": 1.15}, "structure": {"cell": {"a": 7.703}, "sites": [["Mo", "4a", 0, 0, 0], ["Zn", "4b", 0.5, 0.5, 0.5], ["Zn", "24d", 0, 0.25, 0.25]], "relaxed_in": "r²SCAN", "starting_structure": "a calculated one from the Materials Project"}, "ground_state": {"method": "r²SCAN", "program": "dft", "energy_above_hull_meV_per_atom": 23, "magnetic_order": "none"}, "notes_on_the_results": {"notes": ["The undoped crystal's own electrons and holes change the coefficient by 10 μV/K or more up to 10²¹ per cm³ at 300 K, up to 10²¹ at 600 K and up to 10²¹ at 900 K, and the second set's often at heavier doping and lower temperature too. Those values, of which some even have their sign reversed, hang on the overlap, and on giving electrons and holes the same relaxation time. HSE06 gives these bands no gap.", "The bands have an overlap of 1.15 eV, against an overlap of 1.11 eV without spin–orbit coupling. A narrow gap or an overlap can change much with the method, and these results with it.", "Within 0.3 eV of their bottom, the conduction bands have minima at a point near k = (0.16, 0.16, 0.16) (8 valleys). Here k is in the reciprocal axes of the conventional cell. Valleys with a barrier of under 15 meV between them count as one.", "BoltzTraP2 interpolated the bands from 613 k-points that symmetry leaves distinct, and misses further points in and around the overlap by about 2 meV.", "If the real crystal has a gap, even HSE06 may leave it too narrow or closed, since the structure was relaxed without one, which can move the bonds that set it.", "The undoped values hang on the overlap, and the coefficient above all on the assumption that electrons and holes have the same relaxation time.", "No doping that was calculated gives the coefficient the carriers' own sign, so they have no power factor."]}, "run_times": {"this_property": ["r²SCAN+SOC single point with band energies, 4 runs (8 atoms, 432 k-points): from 8 s (bands at 20 k-points) to 25 s (bands at 257 k-points) on 16 vCPUs (AMD EPYC), summing to 72 s.", "BoltzTraP2, band interpolation and Boltzmann transport (8 atoms, 9 bands, 613 irreducible k-points): 28 s on 4 vCPUs (AMD EPYC).", "BoltzTraP2, band interpolation and search for valleys (8 atoms, 9 bands, 613 irreducible k-points): 20 s on 4 vCPUs (AMD EPYC).", "Together these used 22 vCPU-minutes."]}}